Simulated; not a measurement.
{"what": "Decomposition of cyclo[C(CHCH3)CHCHCHCH] in the gas", "formula": "C7H8", "about": "The first step by which one uncharged molecule falls into two, in the gas, which competes with atomic layer deposition. Routes of several steps, chains of radicals, reactions between molecules and those on surfaces weren't searched, and any of them can be far faster. The molecule is a precursor, a co-reactant or a possible by-product of a cycle that deposits a conductor, and may never have been made. Formulas show which atoms are joined, and no multiple bonds.", "method": {"program": "The DFT code, in Gaussian basis sets, with all electrons and scalar relativity (X2C), but for the values that are marked as in plane waves.", "search": "The learned potential OrbMol-v2 searched each species' shapes, conformers and spins. It also ranked the breaking of every bond outside a ring, and the usual eliminations, in which an atom or group moves through a ring of up to six to another that then leaves. It sought the saddles of up to six with low products. DFT followed the loss of each ligand from a metal, and what the potential found likeliest of the rest. Retro-ene steps, those that break two bonds of a ring, and most within one alkyl group weren't searched.", "structures": "The lowest few forms of each low spin, and the saddles, were relaxed in PBE0-D3(BJ), which also gave the harmonic vibrations. That used x2c-TZVPPall on C and H, and the energies' basis on other atoms.", "energies": "Single points on those structures, each with a search for lower electronic states, in x2c-TZVPPall (quadruple zeta from K on) with added diffuse functions, and with no counterpoise correction. Open shells are unrestricted, and so is a singlet where that lowers it. Each species has the spin that is lowest in ωB97M-V, which is the main method, and a saddle has the molecule's. ωB97M(2) is a double hybrid, which can fail badly for a partly filled d shell.", "CCSD(T)": "On restricted Hartree–Fock orbitals, in x2c-TZVPPall, plus MP2's change on going to x2c-QZVPPall with added diffuse functions. Hf to Hg instead have cc-pwCVTZ-PP and cc-pwCVQZ-PP, with core potentials. The valence is correlated, with any shells just under it. It isn't extrapolated to a complete basis.", "plane_waves": "Four functionals that are used on metals' surfaces are shown for comparison, and enter no rate. They are PAW single points on the same structures and spins, with 10 Å or more between periodic images, and cutoffs centred on 510 or 570 eV. RPBE has no dispersion, and optB88-vdW is close kin to rev-vdW-DF2, so their agreement shows little.", "thermal_terms": "An ideal gas of rigid rotors with unscaled harmonic vibrations, in one conformer. The entropy of modes under about 100 cm⁻¹ is damped by Grimme's formula. All the methods share these terms, and the spin–orbit shift.", "charges_and_bond_orders": "Intrinsic charges come from the DFT code's own form of intrinsic atomic orbitals, and bond orders are Wiberg–Mayer indices in similar orbitals.", "rates": "A channel with a saddle has transition-state theory's rate, with no tunnelling. One without is a rough ceiling, as no path was calculated: the equilibrium constant, times the rate at which its products would rejoin at every collision of hard spheres 5 Å across. That ceiling and kT/h cap every channel. A barrier to rejoining, a change of spin or the need to line up can make the real rate lower by powers of ten. Each is then slowed to 100 Pa of N2 by Lindemann and Hinshelwood's formula, with strong collisions and harmonic states. They're forward rates alone, and an error of 10 kJ/mol changes one 8-fold at 300 °C. The shared entropies' error can be tenfold too, and isn't in the spread."}, "check_against_measurements": "On 36 measured main-group bond enthalpies (nearly all to H, halogens or alkyls, and none of them to Ga or In), ωB97M-V is off by a mean of 10 kJ/mol (3.1%), and passes the marks that were set beforehand. Against 5 measured rates of silanes' and aluminium alkyls' eliminations at high pressure, the rates were off by a mean factor of 18.1 in ωB97M-V, 19.8 in PBE0-D3(BJ) and 86.0 in r²SCAN-D4. As free-energy barriers, in ωB97M-V, 8 differences between them of over 0.2 eV (0.68 on average) were 29% off, and 100% had the right sign. So ωB97M-V missed our pass mark (tenfold, with differences under 50% off and 85% right in sign). No transition metal's rate was checked, nor the slowing at low pressure.", "searched": {"starts_of_the_molecule": 24, "channels_ranked_by_the_learned_potential": 10, "saddles_sought": 1, "saddles_that_it_found": 0}, "doubts": ["A molecule with a ring or a multiple bond often falls apart fastest by a shift of hydrogen, a retro-ene step or its ring's opening, which the total lacks.", "Some of these results are doubtful; see the notes after them."], "channels": [{"reaction": "cyclo[C(CHCH3)CHCHCHCH] → cyclo[C(CHCH2)CHCHCHCH] + H", "how": "a covalent bond breaks", "products_less_the_molecule": {"enthalpy_at_298_K_kJ_per_mol": {"ωB97M-V": 330.6, "PBE0-D3(BJ)": 320.2, "r²SCAN-D4": 314.2, "ωB97M(2)": 336.5, "CCSD(T)": 336.2}, "agreement": "They agree on its sign, and span 22 kJ/mol, or 7% of ωB97M-V's.", "the_same_in_plane_waves": {"rev-vdW-DF2": 328.4, "r²SCAN+rVV10": 314.3, "optB88-vdW": 324.6, "RPBE": 308.6}, "PBE0-D3(BJ)_entropy_at_298_K_and_1_bar_J_per_mol_K": 114}, "ceiling_on_the_forward_rate_at_300_°C": {"log10_per_s_in_100_Pa_of_N2": {"ωB97M-V": -13.4, "PBE0-D3(BJ)": -12.5, "r²SCAN-D4": -11.9, "ωB97M(2)": -14.0, "CCSD(T)": -14.0}, "in_ωB97M-V": {"at_high_pressure": {"log10_per_s": -13.4, "Arrhenius_energy_kJ_per_mol": 333, "log10_of_the_prefactor_per_s": 16.9}, "log10_of_the_share_of_10_Pa_of_this_reactant_that_this_step_alone_would_split_at_equilibrium": -10.0}}}, {"reaction": "cyclo[C(CHCH3)CHCHCHCH] → cyclo[C(CCH2)CHCHCHCH] + H2", "how": "an elimination", "products_less_the_molecule": {"enthalpy_at_298_K_kJ_per_mol": {"ωB97M-V": 173.4, "PBE0-D3(BJ)": 184.2, "r²SCAN-D4": 169.4, "ωB97M(2)": 177.3, "CCSD(T)": 173.8}, "agreement": "They agree on its sign, and span 15 kJ/mol, or 9% of ωB97M-V's.", "the_same_in_plane_waves": {"rev-vdW-DF2": 154.4, "r²SCAN+rVV10": 170.5, "optB88-vdW": 151.4, "RPBE": 144.9}, "PBE0-D3(BJ)_entropy_at_298_K_and_1_bar_J_per_mol_K": 116}, "saddle": "In 48 tries the learned potential found no saddle that joins these, which doesn't show that there is none. It has no rate."}], "these_channels_together": {"conditions": "10 Pa of the vapour in 100 Pa of N2. In ωB97M-V at 300 °C the fastest is cyclo[C(CHCH3)CHCHCHCH] → cyclo[C(CHCH2)CHCHCHCH] + H, which has only a ceiling. It's for single molecules, with no oligomer counted.", "fastest_of_them_at_300_°C": "the same in every method", "log10_of_the_ceiling_on_the_forward_rate_per_s": {"100 °C": {"ωB97M-V": -29.6, "PBE0-D3(BJ)": -28.2, "r²SCAN-D4": -27.3, "ωB97M(2)": -30.5, "CCSD(T)": -30.4}, "200 °C": {"ωB97M-V": -19.8, "PBE0-D3(BJ)": -18.7, "r²SCAN-D4": -18.0, "ωB97M(2)": -20.5, "CCSD(T)": -20.5}, "300 °C": {"ωB97M-V": -13.4, "PBE0-D3(BJ)": -12.5, "r²SCAN-D4": -11.9, "ωB97M(2)": -14.0, "CCSD(T)": -14.0}, "400 °C": {"ωB97M-V": -8.9, "PBE0-D3(BJ)": -8.1, "r²SCAN-D4": -7.7, "ωB97M(2)": -9.4, "CCSD(T)": -9.4}}, "spread_across_methods_in_powers_of_ten": {"100 °C": 3.1, "200 °C": 2.5, "300 °C": 2.0, "400 °C": 1.7}, "°C_at_which_the_ceiling_on_the_forward_rate_reaches_0.01_per_s": {"ωB97M-V": 645, "PBE0-D3(BJ)": 615, "r²SCAN-D4": 600, "ωB97M(2)": 660, "CCSD(T)": 660}, "°C_at_which_cyclo[C(CHCH3)CHCHCHCH] → cyclo[C(CHCH2)CHCHCHCH] + H_alone_would_split_1%_of_10_Pa_of_its_reactant_at_equilibrium": {"ωB97M-V": "over 800", "PBE0-D3(BJ)": "over 800", "r²SCAN-D4": "over 800", "ωB97M(2)": "over 800", "CCSD(T)": "over 800"}}, "species": [{"species": "cyclo[C(CHCH3)CHCHCHCH]", "spin_in_ωB97M-V": "singlet", "in_PBE0-D3(BJ)": {"bond_lengths_Å": {"C–H": [1.08, 1.09], "C–C": [1.34, 1.35, 1.46, 1.48]}, "dipole_moment_D": 1.51, "highest_filled_level_eV": -6.2, "orbital_gap_eV": 4.5, "zero_point_energy_kJ_per_mol": 332.2, "entropy_at_298_K_J_per_mol_K": 331, "atoms_Å": "C 0.000 0.000 0.000; H 0.924 0.584 -0.052; H 0.003 -0.569 0.928; H -0.818 0.726 0.040; C -0.133 -0.866 -1.195; H -0.143 -0.359 -2.157; C -0.243 -2.204 -1.204; C -0.375 -3.030 -2.403; H -0.398 -2.643 -3.411; C -0.459 -4.318 -2.015; H -0.565 -5.178 -2.662; C -0.385 -4.376 -0.557; H -0.427 -5.286 0.025; C -0.256 -3.124 -0.069; H -0.177 -2.843 0.970"}}, {"species": "cyclo[C(CHCH2)CHCHCHCH]", "spin_in_ωB97M-V": "doublet", "in_PBE0-D3(BJ)": {"bond_lengths_Å": {"C–H": [1.08, 1.09], "C–C": [1.35, 1.36, 1.41, 1.43, 1.46]}, "atoms_Å": "C 0.000 0.000 0.000; H -0.240 -1.023 0.259; H 0.899 0.422 0.430; C -0.789 0.726 -0.828; H -0.499 1.748 -1.053; C -1.977 0.263 -1.435; C -2.585 -1.052 -1.304; H -2.199 -1.867 -0.710; C -3.710 -1.061 -2.055; H -4.396 -1.887 -2.176; C -3.855 0.249 -2.690; H -4.664 0.531 -3.349; C -2.807 1.034 -2.309; H -2.617 2.056 -2.601"}}, {"species": "H", "spin_in_ωB97M-V": "doublet"}, {"species": "cyclo[C(CCH2)CHCHCHCH]", "spin_in_ωB97M-V": "singlet", "in_PBE0-D3(BJ)": {"bond_lengths_Å": {"C–H": [1.08], "C–C": [1.29, 1.31, 1.35, 1.46]}, "atoms_Å": "C 0.000 0.000 0.000; H -0.291 -0.480 -0.929; H 0.969 0.488 0.035; C -0.783 -0.007 1.030; C -1.578 -0.015 2.077; C -1.616 -1.022 3.139; H -0.978 -1.891 3.177; C -2.572 -0.649 4.014; H -2.851 -1.179 4.913; C -3.183 0.596 3.559; H -3.978 1.116 4.073; C -2.598 0.983 2.407; H -2.812 1.856 1.810"}}, {"species": "H2", "spin_in_ωB97M-V": "singlet", "in_PBE0-D3(BJ)": {"bond_lengths_Å": {"H–H": [0.74]}, "atoms_Å": "H 0.000 0.000 0.000; H -0.017 0.678 -0.309"}}], "relaxed_again_in_plane_waves": {"method": "From the same search, relaxed in rev-vdW-DF2 with the spin held, and with vibrations by finite differences. Its entropy is harmonic, at 1 bar, with softer modes raised to 50 cm⁻¹.", "species": [{"species": "cyclo[C(CHCH3)CHCHCHCH]", "in_rev-vdW-DF2": {"spin": "singlet", "entropy_at_298_K_J_per_mol_K": 334, "wavenumbers_cm⁻¹_(imaginary_as_negative)": "126 162 213 283 455 542 617 646 682 754 796 841 878 887 901 956 1002 1018 1055 1070 1100 1179 1276 1322 1356 1370 1422 1431 1470 1552 1653 2931 2968 3031 3050 3112 3122 3139 3148"}}]}, "notes_on_the_results": {"doubts": ["The total lacks cyclo[C(CHCH3)CHCHCHCH] → cyclo[C(CCH2)CHCHCHCH] + H2, which has no rate but may be faster."]}, "run_times": ["search over shapes, conformers and spins, with the learned potential OrbMol-v2, 4 runs (2 to 15 atoms): 13 to 60 s each on 4 vCPUs (AMD EPYC, Intel Xeon).", "rev-vdW-DF2 relaxations and vibrations in plane waves, in the DFT code (15 atoms): 872 s on 8 vCPUs (AMD EPYC).", "single points in four functionals in plane waves, in the DFT code, 6 runs (1 to 15 atoms): 44 to 186 s each on 8 vCPUs (AMD EPYC).", "PBE0-D3(BJ) relaxations and vibrations, in the DFT code, 5 runs (1 to 15 atoms): 3 to 87 s each on 4 vCPUs (AMD EPYC).", "single points in four functionals, with PBE0's charges and bond orders, in the DFT code, 5 runs (1 to 15 atoms): 4 to 90 s each on 4 vCPUs (AMD EPYC).", "survey of the ways to fall apart, with the learned potential OrbMol-v2 (15 atoms): 34 s on 4 vCPUs (AMD EPYC).", "CCSD(T) in a triple-zeta basis, and MP2 in a quadruple-zeta one, in the DFT code, 3 runs (13 to 15 atoms): 42 to 414 s each on 16 vCPUs (AMD EPYC).", "CCSD(T) in a triple-zeta basis, and MP2 in a quadruple-zeta one, in the DFT code, 2 runs (1 to 2 atoms): 2 to 3 s each on 4 vCPUs (AMD EPYC).", "search for a saddle point, with the learned potential OrbMol-v2 (15 atoms): 229 s on 4 vCPUs (AMD EPYC)."]}